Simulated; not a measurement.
{"formula": "FeNbSe2", "space_group": "P2_1/c", "property": "magnetic moments under pressure", "method": {"name": "r²SCAN+rVV10, from cells of slightly less and more volume with the shape and atoms relaxed, at 0 K", "program": "dft", "known_error": "In our tests of r²SCAN on three strongly magnetic metals, the net moment's fall with pressure was within 12% of the measured one in two of them, but three times too small in YFe₂, and in 29 crystals whose d ln m/d ln V was 1 or more, another meta-GGA found no magnetic order in half, and typically differed by a factor of two in the rest."}, "notes": ["Its molecules, chains or layers are only weakly bound to one another, so the modulus, and any slope per GPa, is rough.", "The remaining notes are on the crystal's structure and ground state.", "r²SCAN+rVV10 can give a metal moments that are too large, or that the real one lacks, and can choose the wrong order.", "r²SCAN puts the magnetic metals Cr, Fe and Co too low in energy beside many of their compounds, so this crystal's energy above the hull may be too high."], "caution": "The crystal's structure or ground state is in some doubt; see the notes after the results.", "values": {"log_moment_slope_with_log_volume": 0.41, "hydrostatic_bulk_modulus_GPa": 33.5}, "structure": {"cell": {"a": 7.555, "b": 6.139, "c": 7.927, "beta": 118.05}, "sites": [["Fe", "4e", 0.1239, 0.1375, 0.0667], ["Nb", "4e", 0.0298, 0.533, 0.8295], ["Se", "4e", 0.2226, 0.7511, 0.6498], ["Se", "4e", 0.3089, 0.2368, 0.8975]], "relaxed_in": "r²SCAN+rVV10", "starting_structure": "a calculated one from the Alexandria database"}, "ground_state": {"method": "r²SCAN+rVV10", "program": "dft", "energy_above_hull_meV_per_atom": 152, "magnetic_order": "antiferromagnetic", "kind_of_order_is_decided_in_this_method": false}, "notes_on_the_results": {"notes": ["With 2% less and more volume (steps of 0.02 in ln V), and the shape and atoms relaxed, in the same magnetic order, the pressure changes by +0.75 and −0.59 GPa, which is a bulk modulus of 33.5 GPa. Each 1% of volume changes a by 0.55%, b by 0.20% and c by 0.10%, and the angles too.", "The integral of the spin density's size, which is 0.87 μB per atom, changes by −0.87% when squeezed and by +0.77% when stretched, so d ln m/d ln V is 0.41.", "The remaining notes are on the crystal's structure and ground state.", "The magnetic order is undecided, since the lowest states are too close to rank with confidence.", "The ground state's bands, in r²SCAN+rVV10, touch or overlap only slightly, and that functional can close a real gap."]}, "run_times": {"this_property": ["r²SCAN+rVV10 relaxation in a fixed cell, 9 runs (32 atoms, 144 k-points, spin-polarised): from 1.9 min (2 steps) to 5.0 min (7 steps) on 16 vCPUs (Intel Xeon), summing to 26 min."]}}